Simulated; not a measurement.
{"material": "Ca(001) on Mo₂B(101) (CuAl₂ structure)", "family": "metal films on borides", "design": {"metal": "Ca(001)", "substrate": "Mo2B(101)"}, "interface": "Ca(001) on Mo₂B(101) (CuAl₂ structure)", "metal_structure": "fcc", "model": "A clean film on a clean face, at 0 K. It is strained to a common cell with at least six of its atoms to a layer, and never to a smaller one or a multiple of that, even where the two lattices match, so it usually meets the face at many different sites. The work of adhesion is the work to part them, or twice the metal's surface energy if that is less. The contact angle follows from it by the Young–Dupré equation.", "method": "r²SCAN+rVV10 with PAW at 450 eV, in the DFT code. The learned potential PET-MAD searched for the face's reconstruction and the film's placing, and DFT relaxed the lowest that it found, with the ceramic's lower half held and the film's outer layers rigid. There is no dipole correction. Each material's crystal and surface energy, and an insulator's band edges, were calculated once beforehand, and aren't among this design's timed runs.", "check_against_measurements": {"summary": "The work of adhesion was compared with published wetting, mostly read at second hand (Samsonov 1973, Passerone 2006 and 2007, and others). Nearly all is of liquid drops, whose works were divided by 0.78, the median ratio of the liquids' measured tensions to the calculated surface energies. On 18 pairs, changes were 1.21 J/m² off, against 1.36 for predicting none. All 18 were calculated to wet fully, though 13 were measured at over 90°, perhaps on oxidised faces. Each value is then twice the metal's surface energy, whatever the substrate. With one disputed pair, Cu on TiB₂, the method is no better than predicting no change. The height is unchecked. Those pairs are all on TiB₂, ZrB₂ and HfB₂, so the other borides are unchecked, as are films of Sb, Bi and compounds.", "properties": {"work of adhesion": {"bar": "missed, with an error in a change of 1.21 J/m² where at most 0.45 was allowed, and 55% of signs right where 80% were needed", "least_change_taken_as_resolved": "1.3 J/m²"}}}, "caution": "Some of these results are doubtful; see the notes after them.", "work_of_adhesion_J_per_m2": 1.1, "work_to_part_J_per_m2": 2.19, "work_to_part_before_sides_relax_J_per_m2": 2.5, "work_to_part_by_PET_MAD_J_per_m2": 1.83, "given_back_as_sides_relax_J_per_m2": {"film": 0.26, "ceramic": 0.05}, "contact_angle_degrees": 0, "metal_surface_energy_J_per_m2": 0.55, "ceramic_surface_energy_mean_of_both_faces_J_per_m2": 3.54, "first_layer_above_highest_ceramic_atom_angstrom": 2.13, "first_layer_to_nearest_ceramic_atom": {"Ca–Mo": {"least_angstrom": 2.83, "mean_angstrom": 2.99, "film_atoms": 8, "film_atoms_near_the_least": 8, "near_means_within_angstrom": 0.35}, "Ca–B": {"least_angstrom": 2.69, "mean_angstrom": 2.89, "film_atoms": 8, "film_atoms_near_the_least": 7, "near_means_within_angstrom": 0.35}}, "in_the_top_angstrom_of_a_cell_of_the_bare_face": "2 Mo and 1 B", "area_angstrom2": 120.8, "film_principal_strains": [-0.0033, -0.0154], "angle_as_laid_between_film_shortest_in_plane_bond_and_face_shortest_repeat_degrees": 8.1, "k_mesh": [5, 1, 1], "crystals": ["Mo₂B is indexed in I4/mcm, with a = 5.530 Å, c = 4.740 Å, as DFT relaxed it. It started from the Crystallography Open Database's entry 1511240, which PET-MAD relaxed first."], "structure_relaxed_by_PET_MAD": {"cell_angstrom": [[3.344, 4.404, 0.0], [-17.402, 13.213, 0.0], [0.0, 0.0, 31.15]], "elements": ["Mo", "Mo", "Mo", "Mo", "Mo", "Mo", "B", "B", "B", "B", "B", "B", "Mo", "Mo", "Mo", "Mo", "Mo", "Mo", "Mo", "Mo", "Mo", "Mo", "Mo", "Mo", "B", "B", "B", "B", "B", "B", "Mo", "Mo", "Mo", "Mo", "Mo", "Mo", "Mo", "Mo", "Mo", "Mo", "Mo", "Mo", "B", "B", "B", "B", "B", "B", "Mo", "Mo", "Mo", "Mo", "Mo", "Mo", "Mo", "Mo", "Mo", "Mo", "Mo", "Mo", "B", "B", "B", "B", "B", "B", "Mo", "Mo", "Mo", "Mo", "Mo", "Mo", "Mo", "Mo", "Mo", "Mo", "Mo", "Mo", "B", "B", "B", "B", "B", "B", "Mo", "Mo", "Mo", "Mo", "Mo", "Mo", "Mo", "Mo", "Mo", "Mo", "Mo", "Mo", "B", "B", "B", "B", "B", "B", "Mo", "Mo", "Mo", "Mo", "Mo", "Mo", "Ca", "Ca", "Ca", "Ca", "Ca", "Ca", "Ca", "Ca", "Ca", "Ca", "Ca", "Ca", "Ca", "Ca", "Ca", "Ca", "Ca", "Ca", "Ca", "Ca", "Ca", "Ca", "Ca", "Ca", "Ca", "Ca", "Ca", "Ca", "Ca", "Ca", "Ca", "Ca"], "positions_angstrom": [[-11.278, 13.327, 5.5], [-15.851, 13.327, 5.5], [-5.477, 8.922, 5.5], [-10.05, 8.922, 5.5], [0.323, 4.518, 5.5], [-4.249, 4.518, 5.5], [-10.266, 11.248, 5.777], [-11.495, 15.653, 5.777], [-4.465, 6.844, 5.777], [-5.694, 11.248, 5.777], [1.335, 2.44, 5.777], [0.107, 6.844, 5.777], [-7.879, 10.623, 5.97], [-12.452, 10.623, 5.97], [-2.078, 6.218, 5.97], [-6.651, 6.218, 5.97], [-13.68, 15.027, 5.97], [-0.85, 1.814, 5.97], [-9.024, 12.681, 7.101], [-13.596, 12.681, 7.101], [-3.223, 8.277, 7.101], [-7.796, 8.277, 7.101], [2.578, 3.872, 7.101], [-1.995, 3.872, 7.101], [-11.258, 12.009, 7.365], [-12.487, 16.413, 7.365], [-5.458, 7.604, 7.365], [-6.686, 12.009, 7.365], [0.343, 3.2, 7.365], [-0.885, 7.604, 7.365], [-10.176, 9.994, 7.744], [-11.404, 14.398, 7.744], [-4.375, 5.589, 7.744], [-5.604, 9.994, 7.744], [-15.977, 14.398, 7.744], [0.197, 5.589, 7.744], [-7.898, 10.659, 8.937], [-12.47, 10.659, 8.937], [-2.097, 6.254, 8.937], [-6.67, 6.254, 8.937], [-13.699, 15.063, 8.937], [-0.869, 1.85, 8.937], [-12.557, 13.006, 9.232], [-17.129, 13.006, 9.232], [-6.756, 8.601, 9.232], [-11.328, 8.601, 9.232], [-0.955, 4.197, 9.232], [-5.528, 4.197, 9.232], [-10.27, 12.447, 9.521], [-14.843, 12.447, 9.521], [-4.47, 8.042, 9.521], [-9.042, 8.042, 9.521], [1.331, 3.638, 9.521], [-3.241, 3.638, 9.521], [-10.231, 10.107, 10.774], [-11.46, 14.509, 10.764], [-4.436, 5.698, 10.77], [-5.658, 10.105, 10.775], [-16.035, 14.508, 10.762], [0.14, 5.696, 10.759], [-7.898, 9.493, 10.954], [-12.477, 9.493, 10.957], [-2.101, 5.084, 10.95], [-6.676, 5.087, 10.966], [-13.704, 13.894, 10.942], [-0.874, 0.68, 10.947], [-8.046, 11.862, 11.367], [-12.625, 11.86, 11.356], [-2.253, 7.446, 11.355], [-6.812, 7.452, 11.364], [-13.855, 16.259, 11.352], [-1.018, 3.045, 11.351], [-10.373, 12.603, 12.532], [-14.951, 12.599, 12.513], [-4.565, 8.187, 12.534], [-9.129, 8.196, 12.528], [1.229, 3.778, 12.512], [-3.34, 3.765, 12.499], [-9.301, 10.592, 12.978], [-13.883, 10.581, 12.967], [-3.501, 6.171, 12.958], [-8.065, 6.188, 12.979], [-15.108, 14.977, 12.965], [-2.267, 1.751, 12.952], [-11.564, 9.916, 13.151], [-12.795, 14.31, 13.131], [-5.737, 5.469, 13.172], [-6.97, 9.887, 13.146], [0.049, 1.067, 13.142], [-1.172, 5.47, 13.148], [-8.083, 12.025, 14.347], [-12.692, 12.041, 14.341], [-2.308, 7.559, 14.414], [-6.856, 7.583, 14.418], [-13.916, 16.408, 14.381], [-1.075, 3.161, 14.381], [-10.297, 11.309, 14.522], [-14.856, 11.28, 14.44], [-4.476, 6.878, 14.497], [-9.063, 6.909, 14.486], [1.33, 2.459, 14.426], [-3.235, 2.452, 14.436], [-9.271, 9.251, 14.82], [-10.511, 13.603, 14.828], [-3.379, 4.763, 14.766], [-4.686, 9.231, 14.825], [-15.066, 13.578, 14.816], [1.131, 4.761, 14.81], [-0.9, 5.81, 16.764], [3.614, 6.007, 16.761], [-4.953, 8.413, 17.602], [-1.811, 9.705, 16.791], [-8.695, 11.473, 17.19], [-5.128, 11.935, 17.189], [-12.77, 14.92, 16.753], [-8.701, 15.173, 16.835], [1.292, 7.493, 19.89], [1.881, 3.655, 19.767], [-3.076, 10.657, 20.28], [-2.564, 6.87, 20.117], [-7.239, 13.889, 20.118], [-6.868, 10.088, 20.268], [-11.571, 17.323, 19.796], [-11.023, 13.364, 19.907], [-0.303, 5.174, 22.876], [3.544, 5.725, 22.876], [-4.654, 8.477, 22.876], [-0.806, 9.028, 22.876], [-9.004, 11.781, 22.876], [-5.157, 12.331, 22.876], [-13.355, 15.084, 22.876], [-9.508, 15.635, 22.876], [1.369, 7.376, 25.65], [1.872, 3.522, 25.65], [-2.982, 10.68, 25.65], [-2.478, 6.826, 25.65], [-7.332, 13.983, 25.65], [-6.829, 10.129, 25.65], [-11.683, 17.286, 25.65], [-11.18, 13.432, 25.65]]}, "structure_relaxed_by_DFT": {"cell_angstrom": [[3.344, 4.404, 0.0], [-17.402, 13.213, 0.0], [0.0, 0.0, 31.15]], "elements": ["Mo", "Mo", "Mo", "Mo", "Mo", "Mo", "B", "B", "B", "B", "B", "B", "Mo", "Mo", "Mo", "Mo", "Mo", "Mo", "Mo", "Mo", "Mo", "Mo", "Mo", "Mo", "B", "B", "B", "B", "B", "B", "Mo", "Mo", "Mo", "Mo", "Mo", "Mo", "Mo", "Mo", "Mo", "Mo", "Mo", "Mo", "B", "B", "B", "B", "B", "B", "Mo", "Mo", "Mo", "Mo", "Mo", "Mo", "Mo", "Mo", "Mo", "Mo", "Mo", "Mo", "B", "B", "B", "B", "B", "B", "Mo", "Mo", "Mo", "Mo", "Mo", "Mo", "Mo", "Mo", "Mo", "Mo", "Mo", "Mo", "B", "B", "B", "B", "B", "B", "Mo", "Mo", "Mo", "Mo", "Mo", "Mo", "Mo", "Mo", "Mo", "Mo", "Mo", "Mo", "B", "B", "B", "B", "B", "B", "Mo", "Mo", "Mo", "Mo", "Mo", "Mo", "Ca", "Ca", "Ca", "Ca", "Ca", "Ca", "Ca", "Ca", "Ca", "Ca", "Ca", "Ca", "Ca", "Ca", "Ca", "Ca", "Ca", "Ca", "Ca", "Ca", "Ca", "Ca", "Ca", "Ca", "Ca", "Ca", "Ca", "Ca", "Ca", "Ca", "Ca", "Ca"], "positions_angstrom": [[-11.278, 13.327, 5.5], [-15.851, 13.327, 5.5], [-5.477, 8.922, 5.5], [-10.05, 8.922, 5.5], [0.323, 4.518, 5.5], [-4.249, 4.518, 5.5], [-10.266, 11.248, 5.777], [-11.495, 15.653, 5.777], [-4.465, 6.844, 5.777], [-5.694, 11.248, 5.777], [1.335, 2.44, 5.777], [0.107, 6.844, 5.777], [-7.879, 10.623, 5.97], [-12.452, 10.623, 5.97], [-2.078, 6.218, 5.97], [-6.651, 6.218, 5.97], [-13.68, 15.027, 5.97], [-0.85, 1.814, 5.97], [-9.024, 12.681, 7.101], [-13.596, 12.681, 7.101], [-3.223, 8.277, 7.101], [-7.796, 8.277, 7.101], [2.578, 3.872, 7.101], [-1.995, 3.872, 7.101], [-11.258, 12.009, 7.365], [-12.487, 16.413, 7.365], [-5.458, 7.604, 7.365], [-6.686, 12.009, 7.365], [0.343, 3.2, 7.365], [-0.885, 7.604, 7.365], [-10.176, 9.994, 7.744], [-11.404, 14.398, 7.744], [-4.375, 5.589, 7.744], [-5.604, 9.994, 7.744], [-15.977, 14.398, 7.744], [0.197, 5.589, 7.744], [-7.898, 10.659, 8.937], [-12.47, 10.659, 8.937], [-2.097, 6.254, 8.937], [-6.67, 6.254, 8.937], [-13.699, 15.063, 8.937], [-0.869, 1.85, 8.937], [-12.557, 13.006, 9.232], [-17.129, 13.006, 9.232], [-6.756, 8.601, 9.232], [-11.328, 8.601, 9.232], [-0.955, 4.197, 9.232], [-5.528, 4.197, 9.232], [-10.27, 12.447, 9.521], [-14.843, 12.447, 9.521], [-4.47, 8.042, 9.521], [-9.042, 8.042, 9.521], [1.331, 3.638, 9.521], [-3.241, 3.638, 9.521], [-10.229, 10.091, 10.782], [-11.452, 14.492, 10.771], [-4.433, 5.687, 10.783], [-5.653, 10.091, 10.79], [-16.029, 14.491, 10.768], [0.144, 5.677, 10.769], [-7.887, 9.49, 10.952], [-12.465, 9.491, 10.961], [-2.089, 5.074, 10.947], [-6.664, 5.079, 10.963], [-13.691, 13.889, 10.939], [-0.86, 0.673, 10.944], [-8.045, 11.854, 11.342], [-12.628, 11.854, 11.336], [-2.257, 7.432, 11.341], [-6.812, 7.439, 11.346], [-13.859, 16.248, 11.332], [-1.026, 3.03, 11.336], [-10.344, 12.548, 12.526], [-14.93, 12.551, 12.502], [-4.539, 8.14, 12.534], [-9.101, 8.147, 12.514], [1.253, 3.727, 12.503], [-3.326, 3.718, 12.501], [-9.273, 10.541, 12.948], [-13.859, 10.54, 12.951], [-3.499, 6.126, 12.954], [-8.046, 6.147, 12.963], [-15.088, 14.932, 12.963], [-2.253, 1.706, 12.955], [-11.532, 9.883, 13.159], [-12.771, 14.293, 13.127], [-5.719, 5.438, 13.177], [-6.954, 9.857, 13.153], [0.07, 1.045, 13.135], [-1.153, 5.448, 13.144], [-8.042, 11.982, 14.295], [-12.659, 12.015, 14.294], [-2.282, 7.504, 14.375], [-6.818, 7.529, 14.372], [-13.883, 16.379, 14.35], [-1.036, 3.121, 14.35], [-10.285, 11.311, 14.554], [-14.852, 11.28, 14.455], [-4.47, 6.866, 14.492], [-9.037, 6.896, 14.476], [1.335, 2.444, 14.442], [-3.226, 2.433, 14.434], [-9.342, 9.224, 14.793], [-10.555, 13.579, 14.806], [-3.366, 4.73, 14.762], [-4.775, 9.204, 14.822], [-15.081, 13.548, 14.809], [1.109, 4.717, 14.8], [-0.896, 5.93, 16.755], [3.59, 6.004, 16.752], [-4.995, 8.404, 17.677], [-2.032, 9.804, 16.636], [-8.766, 11.472, 17.142], [-5.195, 11.893, 17.138], [-12.728, 14.905, 16.753], [-8.689, 15.096, 16.8], [1.311, 7.5, 19.757], [1.895, 3.642, 19.711], [-3.089, 10.63, 20.212], [-2.555, 6.85, 20.056], [-7.253, 13.872, 20.029], [-6.914, 10.094, 20.205], [-11.576, 17.314, 19.739], [-11.029, 13.338, 19.851], [-0.306, 5.166, 22.793], [3.541, 5.716, 22.793], [-4.657, 8.469, 22.793], [-0.81, 9.02, 22.793], [-9.008, 11.772, 22.793], [-5.16, 12.323, 22.793], [-13.358, 15.076, 22.793], [-9.511, 15.626, 22.793], [1.366, 7.368, 25.567], [1.869, 3.514, 25.567], [-2.985, 10.671, 25.567], [-2.482, 6.817, 25.567], [-7.336, 13.975, 25.567], [-6.832, 10.121, 25.567], [-11.686, 17.278, 25.567], [-11.183, 13.424, 25.567]]}, "work_of_adhesion_is_capped": "The calculated work to part is larger than the metal's own work of cohesion, so the work of adhesion is the latter. The work to part is the interface's, and a margin of under about 0.1 J/m² doesn't settle which would break first.", "notes_on_the_results": {"warnings": ["The first layer's atoms have moved sideways against one another by 0.8 Å in rms, so that layer has turned or rearranged under the rest of the film, and the results are for that structure. In PET-MAD this placing takes 1.83 J/m² to part, against a median of 1.82 for all 16."]}, "run_times": ["search of a film's placings with PET-MAD (140 atoms): 99 s on 16 vCPUs (AMD EPYC).", "r²SCAN+rVV10 relaxation of a slab, 5 runs (32 to 140 atoms): 63 to 872 s each on 16 vCPUs (Intel Xeon)."]}